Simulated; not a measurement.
{"formula": "PbCuAsO4", "space_group": "P-1", "property": "lattice thermal conductivity", "of": {"temperature_K": 300}, "method": {"name": "the phonons' Boltzmann equation with three-phonon, four-phonon and isotope scattering, and wave-like tunnelling between branches, on forces from r²SCAN", "program": "The DFT code, phono3py 4.13 and FourPhonon 1.3, with our own scripts for the force constants", "known_error": "In our test of r²SCAN near 300 K on 44 crystals that are bonded in three dimensions, it lay typically 13% above single crystals' measured values and 50% above polycrystals', and one in ten was off by a factor of 2."}, "notes": ["The crystal is taken as perfectly ordered, and any mixing of its elements on one kind of site, as in a solid solution, would usually lower the conductivity, and greatly if their masses differ widely.", "The conductivity is a mean over directions, for the perfect lattice as it is at 0 K, whether or not that survives to this temperature.", "The force constants were fitted to the forces in 142 randomly displaced supercells, with Born charges found by perturbation theory with r²SCAN.", "The strongest bonds set the cubic forces' share, which says little of a loosely held atom.", "The carriers' medians are weighted by the heat that each mode carries, and that of the free path needn't be the product of the other two. These medians follow whichever modes still carry the heat, so more scattering can raise them.", "The carriers' speed along a direction is only its part that way, and the figures that name no direction are of the mean.", "Branches are counted from the lowest at each wavevector.", "The phonons' mesh has 567 wavevectors, and a listed mode's share of the heat is that of all its equivalent wavevectors together. The modes nearest Γ also stand for the longer waves that the mesh misses, so their shares, and those of the lowest frequencies, depend on the mesh.", "Tunnelling between branches is in the conductivity, and is left out of the shares of the heat and of the medians.", "Wavevectors q are in the reciprocal axes of the conventional cell.", "The vibrations are calculated without spin–orbit coupling, which can shift them with such heavy atoms.", "The remaining notes are on the crystal's structure and ground state.", "r²SCAN binds monovalent Cu in oxides too weakly against divalent Cu and the metal, by about 0.1 eV for each Cu atom in our test against measurement. So it makes Cu₂O unstable against CuO and Cu, though the real one is stable.", "r²SCAN puts Cu's and Ag's filled d levels too high, so such a compound's gap is typically 0.8 to 1.5 eV too narrow, and can close.", "With spin–orbit coupling a gap in r²SCAN is usually too narrow, so it needn't be nearer the real one than the gap without."], "values": {"conductivity_W_per_m_K": 1.7, "conductivity_by_axis_W_per_m_K": {"a": 2.0, "b": 1.5, "c": 1.8}, "principal_conductivities_W_per_m_K": [1.2, 1.4, 2.5], "isotopically_pure_conductivity_W_per_m_K": 1.7, "conductivity_in_100_nm_grains_W_per_m_K": 1.3, "conductivity_by_axis_within_one_100_nm_grain_W_per_m_K": {"a": 1.5, "b": 1.2, "c": 1.3}, "frequency_below_which_heat_is_carried_in_100_nm_grains_cm-1": {"50%": 37, "90%": 217}, "percent_of_heat_by_the_lowest_three_branches_in_100_nm_grains": 68, "lattice_thermal_diffusivity_mm2_per_s": 0.81, "isochoric_heat_capacity_MJ_per_m3_K": 2.1, "heat_carriers": {"median_free_path_nm": 21, "median_speed_km_per_s": 1.7, "median_lifetime_ps": 12, "percent_of_heat_capacity_that_carries_half_the_heat": 0.73}, "heat_carriers_along_the_best_direction": {"median_speed_km_per_s": 1.7, "median_lifetime_ps": 14, "percent_of_heat_capacity_that_carries_half_the_heat": 0.32}, "heat_carriers_along_the_worst_direction": {"median_speed_km_per_s": 1.0, "median_lifetime_ps": 10, "percent_of_heat_capacity_that_carries_half_the_heat": 0.58}, "frequency_below_which_heat_is_carried_cm-1": {"50%": 31, "90%": 163}, "percent_of_heat_by_frequency_cm-1": {"0 to 50": 74, "50 to 100": 12, "100 to 150": 3, "150 to 200": 3, "200 to 250": 2, "250 to 300": 1, "over 300": 5}, "percent_of_heat_by_branch": {"1": 26, "2": 24, "3": 26, "4": 2, "5": 2, "6": 1, "7 to 42": 19}, "modes_that_carry_the_most_heat": [{"branch": 3, "at": "q = (1/9, 0, 0)", "equivalent_wavevectors": 2, "frequency_cm-1": 26, "speed_km_per_s": 3.3, "lifetime_ps": 38, "percent_of_heat": 3.8}, {"branch": 3, "at": "q = (0, 0, 1/7)", "equivalent_wavevectors": 2, "frequency_cm-1": 21, "speed_km_per_s": 3.8, "lifetime_ps": 32, "percent_of_heat": 3.3}, {"branch": 1, "at": "q = (0, 1/9, 0)", "equivalent_wavevectors": 2, "frequency_cm-1": 11, "speed_km_per_s": 2.5, "lifetime_ps": 63, "percent_of_heat": 3.0}, {"branch": 3, "at": "q = (0, 1/9, 0)", "equivalent_wavevectors": 2, "frequency_cm-1": 21, "speed_km_per_s": 3.4, "lifetime_ps": 31, "percent_of_heat": 2.6}, {"branch": 2, "at": "q = (0, 0, 1/7)", "equivalent_wavevectors": 2, "frequency_cm-1": 11, "speed_km_per_s": 1.8, "lifetime_ps": 93, "percent_of_heat": 2.0}, {"branch": 1, "at": "q = (1/9, 0, 0)", "equivalent_wavevectors": 2, "frequency_cm-1": 12, "speed_km_per_s": 2.1, "lifetime_ps": 46, "percent_of_heat": 2.0}, {"branch": 3, "at": "q = (1/9, 0, 1/7)", "equivalent_wavevectors": 2, "frequency_cm-1": 35, "speed_km_per_s": 3.6, "lifetime_ps": 17, "percent_of_heat": 1.8}, {"branch": 2, "at": "q = (1/9, 1/9, 0)", "equivalent_wavevectors": 2, "frequency_cm-1": 15, "speed_km_per_s": 1.6, "lifetime_ps": 87, "percent_of_heat": 1.6}], "heat_capacity_weighted_anharmonic_linewidth_percent_of_frequency": 2.7, "cubic_forces_at_classical_thermal_displacements_percent_of_harmonic": 17, "four_phonon_percent_of_heat_carrying_phonons_scattering": 14, "tunnelling_percent_of_conductivity": 10}, "structure": {"cell": {"a": 4.865, "b": 5.847, "c": 7.996, "alpha": 78.23, "beta": 74.97, "gamma": 84.06}, "sites": [["Pb", "2i", 0.0645, 0.2917, 0.3203], ["Cu", "2i", 0.377, 0.809, 0.9945], ["As", "2i", 0.4231, 0.2007, 0.6853], ["O", "2i", 0.2249, 0.3727, 0.5604], ["O", "2i", 0.2354, 0.9664, 0.8088], ["O", "2i", 0.2702, 0.9059, 0.4368], ["O", "2i", 0.4907, 0.3672, 0.8213]], "relaxed_in": "r²SCAN", "starting_structure": "a calculated one from the Materials Project"}, "ground_state": {"method": "r²SCAN", "program": "dft", "energy_above_hull_meV_per_atom": 5, "magnetic_order": "none"}, "notes_on_the_results": {"notes": ["The direction of the lowest principal value lies 39° from the normal to a and b.", "The conductivity would be 16% higher without four-phonon scattering, and unchanged in the relaxation-time approximation.", "Our own correction for the longest sound waves, which phono3py's mesh samples poorly, gives 14% of the conductivity.", "The grains' walls are taken to scatter every phonon. The conductivity in grains includes 0.17 W/(m K) of tunnelling, which was calculated again with the walls' scattering added to the modes' widths. The values by axis within one grain include tunnelling.", "Tunnelling isn't calculated again for the mean values without four-phonon scattering and with one isotope of each element, but is held at 0.17 W/(m K).", "By the fitted force constants, the lowest optical mode at Γ is 51 cm⁻¹, moving the atoms mostly along a, with 85% of its kinetic energy on Pb; and the lowest mode of the waves that double the cell, at q = (0, 0, 1/2), is 17 cm⁻¹, moving the atoms mostly along b, with 69% of its kinetic energy on Pb, 16% on As and 14% on O. Under 40 cm⁻¹ the fit can be off by tens of cm⁻¹, and can hide a weak instability. A mode can be low because its atoms are heavy, so these shares needn't show which atom is held most loosely.", "A separate calculation of its harmonic spectrum, by frozen waves, found no imaginary mode at its own wavevectors."]}, "run_times": {"this_property": ["Drawing of randomly displaced supercells: 2 s on 4 vCPUs (AMD EPYC).", "r²SCAN single point, 66 runs: from 15 s (42 atoms, 4 k-points) to 28 s (70 atoms, 3 k-points) on 4 vCPUs (AMD EPYC), summing to 25 min.", "r²SCAN single point, 80 runs: from 8 s (42 atoms, 12 k-points) to 26 s (70 atoms, 2×2×2 k-mesh) on 16 vCPUs (AMD EPYC), summing to 18 min.", "r²SCAN DFPT permittivity and Born charges with their ground state (14 atoms, 72 k-points, further k-points of its own for the field's response): 4 s on one H100 GPU.", "phono3py and FourPhonon, phonon Boltzmann transport with three-phonon scattering and randomly sampled four-phonon processes, after a fit of force constants to given forces (14 atoms, 567 three-phonon q-points): 7.8 min on 16 vCPUs (AMD EPYC).", "Together these used 8.5 vCPU-hours and 4 s of an H100."]}}